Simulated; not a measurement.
{"formula": "Sr2SnSbAs", "space_group": "P2_1/m", "property": "surface energy and band edges", "of": {"face": "(1 0 -1)", "termination": "As, with Sr at 0.37 Å beneath it as cut"}, "method": {"name": "r²SCAN+rVV10 on a slab, with HSE06 for the band edges that are marked so", "program": "dft", "known_error": "In our tests on ten faces, ionisation energies were on average 0.4 eV off in HSE06 and 0.8 in r²SCAN, and up to 1.1 and 1.7 too low (MgO), and seven faces' affinities 0.3 and 0.4 eV off on average, and up to 0.9 and 1.2; the surface energy is untested."}, "notes": ["The cut breaks 3.9 Sr–As (3.01 Å) and 3.9 Sr–Sb (3.51 Å) bonds per nm², for the two new faces together.", "The slab is bare and stoichiometric. A learned potential (PET-OMat) chose its cut and starting positions, from which r²SCAN+rVV10 relaxed it, with its middle held. A reconstruction may have been missed.", "The values leave out spin–orbit coupling.", "The remaining notes are on the crystal's structure and ground state.", "Without spin–orbit coupling, a narrow gap in r²SCAN+rVV10 of a compound of Sb, Te, Hg or Tl can be too wide as well as too narrow."], "structure": {"cell": {"a": 7.05, "b": 4.49, "c": 11.239, "beta": 107.03}, "sites": [["Sr", "2e", 0.1617, 0.25, 0.379], ["Sr", "2e", 0.7778, 0.25, 0.019], ["Sn", "2e", 0.3398, 0.25, 0.7783], ["Sb", "2e", 0.6613, 0.25, 0.3838], ["As", "2e", 0.9781, 0.25, 0.8165]], "relaxed_in": "r²SCAN+rVV10", "starting_structure": "a calculated one from the Alexandria database", "slab": {"atoms": 30, "thickness_A": 20.0, "surface_cell": {"a": 4.49, "b": 11.38, "gamma": 90.0}}}, "values": {"surface_energy_J_per_m2": 0.45, "ionisation_energy_eV": 3.65, "electron_affinity_eV": 3.13, "ionisation_energy_hse06_eV": 3.74, "electron_affinity_hse06_eV": 3.01, "gap_at_face_eV": 0.52, "tensile_surface_stress_averaged_over_directions_N_per_m": 0.6, "outer_atoms_move_out_from_slab_middle_A": {"As": 0.1}}, "ground_state": {"method": "r²SCAN+rVV10", "program": "dft", "energy_above_hull_meV_per_atom": 70, "magnetic_order": "none"}, "notes_on_the_results": {"notes": ["Another cut of this face gives 0.51 J/m²."]}, "run_times": {"this_property": ["The learned potential PET-OMat, first guess at the structure, which DFT may not use (10 atoms): 8 s on 4 vCPUs (Intel Xeon).", "The learned potential PET-OMat, screening and relaxations of candidate slabs, 3 runs (at most 128 atoms): from 23 s (1 face) to 3.4 min (14 faces) on 16 vCPUs (AMD EPYC), summing to 4.6 min.", "r²SCAN+rVV10 relaxation in a fixed cell, 8 runs (cell with vacuum): from 8 s (10 atoms, 20 k-points, 6 steps) to 27 s (30 atoms, 10 k-points, 5 steps) on 16 vCPUs, summing to 2.7 min.", "r²SCAN+rVV10 single point, 9 runs: from 8 s (10 atoms, 126 k-points) to 28 s (30 atoms, 21 k-points, cell with vacuum) on 16 vCPUs, summing to 2.2 min.", "r²SCAN+rVV10 single point, 6 runs: from 19 s (10 atoms, 12 k-points, cell with vacuum) to 51 s (20 atoms, 8 k-points, cell with vacuum) on 4 vCPUs (Intel Xeon), summing to 3.1 min.", "r²SCAN+rVV10 single point with band energies, 4 runs (cell with vacuum): from 24 s (20 atoms, 28 k-points, bands at 26 k-points) to 91 s (30 atoms, 21 k-points, bands at 21 k-points) on 16 vCPUs, summing to 3.6 min.", "r²SCAN+rVV10 single point with band energies, 2 runs (10 atoms, bands at 1 k-point): 13 s (50 k-points) and 17 s (60 k-points) on 4 vCPUs (Intel Xeon).", "HSE06 single point with band energies (10 atoms, 50 k-points, bands at 9 k-points): 26 s on 16 vCPUs (AMD EPYC).", "HSE06 single point, 4 runs (cell with vacuum): from 19 s (10 atoms, 12 k-points) to 1.8 min (20 atoms, 8 k-points) on 16 vCPUs, summing to 4.0 min.", "Together these used 4.9 vCPU-hours.", "These runs were for 4 cuts of its faces together."]}}